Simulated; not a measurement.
{"formula": "Cs2In2(Te4O10)(TeO3)2", "space_group": "P-1", "property": "the band gap in LAK, TASK, mTASK or HLE17, semilocal stand-ins for a hybrid", "method": {"name": "a meta-GGA made for gaps, starting from the crystal as relaxed in r²SCAN", "program": "VASP 6.6.1", "settings": {"functional": "mTASK"}, "run_in": "mTASK", "in_general": "Each meta-GGA is self-consistent on the ground state's structure and magnetic order, without spin–orbit coupling. Against measured gaps, our mean signed errors for s–p semiconductors and for insulators over 4.5 eV were: TASK +0.1 and −0.5 eV, mTASK +0.4 and +0.5, LAK −0.2 and −2.4, HLE17 −0.3 and −1.7, and r²SCAN −0.6 and −2.5. All were low for oxides with empty d shells, and TASK averaged −0.7 in oxides and fluorides. VASP gives the levels, and our own scripts find the band edges. Any check in GPAW calls Libxc through a wrapper of our own for LAK and HLE17, and makes some of its PAW files afresh."}, "values": {"band_gap_in_mTASK_in_eV": 4.42, "excess_of_the_least_direct_gap_over_the_band_gap_in_mTASK_in_eV": 0.05}, "structure": {"cell": {"a": 5.831, "b": 7.849, "c": 11.349, "alpha": 79.27, "beta": 89.44, "gamma": 70.03}, "sites": [["Cs", "2i", 0.1743, 0.6128, 0.3385], ["In", "1a", 0, 0, 0], ["In", "1f", 0.5, 0, 0.5], ["Te", "2i", 0.0721, 0.8276, 0.6524], ["Te", "2i", 0.2191, 0.5136, 0.9206], ["Te", "2i", 0.4856, 0.0227, 0.1655], ["O", "2i", 0.1108, 0.4708, 0.1016], ["O", "2i", 0.1683, 0.222, 0.4278], ["O", "2i", 0.1724, 0.7611, 0.9194], ["O", "2i", 0.2278, 0.5778, 0.7341], ["O", "2i", 0.2413, 0.127, 0.9025], ["O", "2i", 0.2761, 0.8928, 0.1477], ["O", "2i", 0.2884, 0.8168, 0.5296], ["O", "2i", 0.4076, 0.0775, 0.6733]], "relaxed_in": "r²SCAN", "starting_structure": "a measured one from the Crystallography Open Database"}, "notes_on_the_results": {"notes": ["Band gap in mTASK, by VASP, on the structure that r²SCAN gave: 4.42 eV, indirect, from a point near k = (0.22, 0.54, 0.46) to the zone-boundary point k = (0.5, 0.5, 0.5). The least direct gap is 4.47 eV, at the zone-boundary point k = (0.5, 0.5, 0.5). Here k is in the reciprocal axes of the conventional cell.", "Band gap in r²SCAN itself, by our DFT code in the ground state: 3.55 eV, indirect, from a point near k = (0.22, 0.54, 0.47) to a point near k = (0.5, 0.3, 0.33)."]}, "run_times": {"this_calculation": ["VASP, mTASK ground state and band-edge search (26 atoms, 24 k-points): 31 min on 16 vCPUs (AMD EPYC)."]}}